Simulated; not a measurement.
{"formula": "Sn7Te10", "space_group": "R-3m", "property": "relaxed structure and formation energy", "method": {"name": "r²SCAN+rVV10", "program": "dft", "known_error": "On layered crystals in our tests, it missed measured formation enthalpies by 0.08 eV per atom and volumes by 1.9% on average. Its competing phases and elements may have used any of our builds. Put on one zero, their energies agreed within 0.13 meV per atom in nine of ten, but about one magnetic run in fifty ended in another state."}, "notes": ["A learned potential took the relaxation's first steps, and DFT finished it. No distortion of lower symmetry was looked for, except any that an order of spins or orbitals brings, so the crystal may be unstable against one.", "The values with spin–orbit coupling rest on a further run, with no atom moved. All the others leave it out.", "The hull is built from a list of measured and predicted phases of these elements, in the same method. Most of those were relaxed by a learned potential and then loosely by DFT, which in a few left the potential's cell as it was.", "The states at the Fermi level are averaged over about 0.1 eV.", "A label such as Sn1 counts that element's sites, in the structure's order.", "The formation energy is relative to grey Sn and trigonal Te.", "Our list of phases has no other structure of this formula, so none was compared."], "structure": {"cell": {"a": 4.272, "c": 102.278}, "sites": [["Sn", "3a", 0, 0, 0], ["Sn", "6c", 0, 0, 0.2346], ["Sn", "6c", 0, 0, 0.2955], ["Sn", "6c", 0, 0, 0.4699], ["Te", "6c", 0, 0, 0.0538], ["Te", "6c", 0, 0, 0.1177], ["Te", "6c", 0, 0, 0.1807], ["Te", "6c", 0, 0, 0.3512], ["Te", "6c", 0, 0, 0.416]], "relaxed_in": "r²SCAN+rVV10", "before_relaxation": {"source": "a guess, made by putting other elements into another crystal's structure, and relaxing or resizing it with learned potentials", "space_group": "R-3m", "cell": {"a": 4.345, "c": 101.64}, "sites": [["Sn", "3a", 0, 0, 0], ["Sn", "6c", 0, 0, 0.2349], ["Sn", "6c", 0, 0, 0.2951], ["Sn", "6c", 0, 0, 0.4701], ["Te", "6c", 0, 0, 0.0537], ["Te", "6c", 0, 0, 0.1176], ["Te", "6c", 0, 0, 0.1809], ["Te", "6c", 0, 0, 0.3508], ["Te", "6c", 0, 0, 0.4161]]}}, "values": {"formation_energy_eV_per_atom": -0.24, "energy_above_hull_meV_per_atom": 2, "cohesive_energy_eV_per_atom": 3.14, "band_gap_eV": 0.0, "states_at_fermi_level_per_eV_per_atom": 0.48, "unenhanced_sommerfeld_coefficient_mJ_per_K2_per_mol_of_atoms": 1.13, "density_g_per_cm3": 6.49, "volume_Å3_per_atom": 31.69, "magnetic_order": "none", "formation_energy_with_spin_orbit_eV_per_atom": -0.236, "band_gap_with_spin_orbit_eV": 0.0, "states_at_fermi_level_with_spin_orbit_per_eV_per_atom": 0.47, "dimensions_of_bonding": 2, "is_polar": false, "nearest_neighbours_Å": {"Sn–Te": 2.96}, "neighbours": {"Sn1, Sn2 and Sn4": "6 Te at 2.96 to 3.14 Å [SnTe₆ octahedron, angles 86 to 92°]", "Sn3": "6 Te (3 at 2.96 and 3 at 3.21 Å) [SnTe₆ octahedron, angles 84 to 92°]", "Te1, Te3 and Te5": "3 Sn at 2.96 to 2.97 Å", "Te2 and Te4": "6 Sn at 3.07 to 3.21 Å"}, "lowest_mixture_of_other_formulas": [{"formula": "Sn3Te4", "space_group": "R-3m", "share_of_atoms": 0.961, "formation_energy_eV_per_atom": -0.252, "structure_is_from": "Alexandria"}, {"formula": "Te", "share_of_atoms": 0.039}], "energy_above_that_mixture_meV_per_atom": 2}, "notes_on_the_results": {"notes": ["Through its 6 Te, Sn1 shares edges with 12 Sn, and corners with 6 Sn (Sn–Te–Sn 177°). Through their 6 Te, Sn2 to Sn4 each share edges with 9 Sn, and corners with 3 Sn (Sn–Te–Sn 177 to 180°).", "The strongest bonds, judged by their lengths, form layers, and the shortest contact between those is Te–Te at 3.78 Å.", "The relaxed crystal is itself among the listed phases, one built by analogy with a form of PbBi₆Te₁₀.", "No moments survive from a start with parallel spins."]}, "run_times": {"relaxation_and_ground_state": ["The learned potential PET-MAD, first guess at the structure, which DFT may not use (17 atoms): 12 s on 4 vCPUs (AMD EPYC).", "r²SCAN+rVV10 single point, 2 runs (17 atoms, spin-polarised): 13 s (64 k-points, light settings) and 18 s (49 k-points) on 16 vCPUs (AMD EPYC).", "r²SCAN+rVV10 single point (17 atoms, 64 k-points, light settings): 14 s on 4 vCPUs (AMD EPYC).", "r²SCAN+rVV10 relaxation, 2 runs (17 atoms): 26 s (100 k-points, 9 steps) and 26 s (196 k-points, 5 steps) on 16 vCPUs (AMD EPYC).", "r²SCAN+rVV10 single point with band energies (17 atoms, 100 k-points, bands at 63 k-points): 34 s on 16 vCPUs (AMD EPYC).", "r²SCAN+rVV10 single point with density of states (17 atoms, 49 k-points, 392-point k-mesh for the density of states): 14 s on 16 vCPUs (AMD EPYC).", "r²SCAN+rVV10+SOC single point with density of states (17 atoms, 49 k-points, 392-point k-mesh for the density of states): 39 s on 16 vCPUs (AMD EPYC).", "Together these used 47 vCPU-minutes."]}}